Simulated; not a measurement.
{"formula": "TiNiP", "space_group": "Pnma", "property": "Bader charges", "method": {"name": "r²SCAN, with Bader's analysis of the density", "program": "our DFT code", "known_error": "In our tests on over 100 crystals, our DFT code's and VASP's mean charges of an element differed by 0.01 e in the median, and by about 0.3 e at most, in perchlorates, where our DFT code's match a calculation with all the electrons."}, "notes": ["A Bader charge is not an oxidation state: in a salt it's usually smaller, and in an alloy it also counts how the atoms share the space.", "Our own script averages the atoms' charges, and gives any maximum of the density on a bond between two like atoms of a non-metal or metalloid to those atoms.", "Electrons between the atoms, as in an electride, count as an atom's unless the density has a maximum there."], "caution": "The crystal's structure or ground state is in some doubt; see the notes after the results.", "values": {"mean_charges_e": {"Ti": 1.42, "Ni": -0.17, "P": -1.24}, "mean_basin_volumes_Å3": {"Ti": 9.6, "Ni": 11.2, "P": 16.1}}, "structure": {"cell": {"a": 6.039, "b": 3.554, "c": 6.879}, "sites": [["Ti", "4c", 0.0249, 0.25, 0.1756], ["Ni", "4c", 0.1474, 0.25, 0.5641], ["P", "4c", 0.2701, 0.25, 0.878]], "relaxed_in": "r²SCAN", "starting_structure": "a calculated one from the Materials Project"}, "ground_state": {"method": "r²SCAN", "program": "our DFT code", "energy_above_hull_meV_per_atom": 0, "magnetic_order": "none"}, "notes_on_the_results": {"notes": ["The remaining notes are on the crystal's structure and ground state.", "Learned potentials relaxed some other structures of this formula and put them higher, and DFT didn't calculate them, so one may still be lower."]}, "run_times": {"this_property": ["Our DFT code, r²SCAN single point with Bader charges (12 atoms, 588 k-points): 28 s on 4 vCPUs (AMD EPYC)."]}}